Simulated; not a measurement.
{"formula": "RbMnP", "space_group": "P4/nmm", "property": "relaxed structure and formation energy", "method": {"name": "r²SCAN+rVV10", "program": "dft", "known_error": "On compounds with a large volume per atom in our tests, it missed measured formation enthalpies by 0.06 eV per atom and volumes by 1.7% on average. Its competing phases and elements may have used any of our builds. Put on one zero, their energies agreed within 0.13 meV per atom in nine of ten, but about one magnetic run in fifty ended in another state."}, "notes": ["The hull is built from a list of measured and predicted phases of these elements, in the same method. Most of those were relaxed by a learned potential and then loosely by DFT, which in a few left the potential's cell as it was.", "In our tests the cohesive energies of 22 transition metals missed by 0.4 eV per atom on average, and a compound carries its elements' errors in proportion.", "Its gap is called direct or indirect in the zone of the magnetic cell, which is twice as large as the crystal's primitive cell and folds its bands.", "Without a U, the gap in r²SCAN+rVV10 of a compound with moments on an open d shell can be several times too narrow.", "r²SCAN+rVV10 can choose the wrong magnetic order, or give one to a crystal that really has none."], "caution": "Some of these results are doubtful; see the notes after them.", "values": {"formation_energy_eV_per_atom": -0.662, "energy_above_hull_meV_per_atom": 0, "cohesive_energy_eV_per_atom": 3.27, "band_gap_eV": 1.22, "gap_is_direct": false, "least_direct_gap_eV": 1.31, "density_g_per_cm3": 3.94, "volume_Å3_per_atom": 24.05, "magnetic_order": "antiferromagnetic", "kind_of_order_is_decided_in_this_method": true, "net_moment_μB_per_formula_unit": 0.0, "dimensions_of_bonding": 3, "is_polar": false, "nearest_neighbours_Å": {"Mn–P": 2.5, "Rb–P": 3.37}, "neighbours": {"Rb": "5 P (4 at 3.37 and 1 at 3.87 Å), 4 Mn at 3.56 Å and 4 Rb at 3.79 Å [1 more P at 4.18 Å]", "Mn": "4 P at 2.50 Å and 4 Mn at 2.99 Å [MnP₄ tetrahedron, angles 106 to 116°]", "P": "4 Mn at 2.50 Å and 5 Rb (4 at 3.37 and 1 at 3.87 Å)"}, "lowest_mixture_of_other_formulas": [{"formula": "RbMn2P2", "space_group": "I4/mmm", "share_of_atoms": 0.833, "formation_energy_eV_per_atom": -0.667, "structure_is_by_analogy": true}, {"formula": "Rb", "share_of_atoms": 0.167}], "energy_above_that_mixture_meV_per_atom": -106}, "structure": {"origin_choice": 2, "cell": {"a": 4.233, "c": 8.051}, "sites": [["Rb", "2c", 0.25, 0.25, 0.3554], ["Mn", "2a", 0.75, 0.25, 0], ["P", "2c", 0.25, 0.25, 0.8357]], "relaxed_in": "r²SCAN+rVV10", "before_relaxation": {"source": "a calculated one from the Materials Project", "space_group": "P4/nmm", "origin_choice": 2, "cell": {"a": 4.274, "c": 11.401}, "sites": [["Rb", "2c", 0.25, 0.25, 0.2737], ["Mn", "2a", 0.75, 0.25, 0], ["P", "2c", 0.25, 0.25, 0.8822]]}}, "notes_on_the_results": {"notes": ["DFT reaches this structure both by itself and after a learned potential has taken the relaxation's first steps. No distortion of lower symmetry was looked for, except any that an order of spins or orbitals brings, so the crystal may be unstable against one.", "The crystal's relaxation moved far from the starting structure.", "Through its 4 P, Mn shares edges with 4 Mn, and corners with 4 Mn (Mn–P–Mn 116°). That count leaves out Rb.", "The crystal's strongest bonds, judged by their lengths, formed layers before its relaxation, and now form a three-dimensional network. A bond that joins them, Rb–P, has shortened from 6.94 to 3.87 Å.", "The formation energy is relative to bcc Rb, antiferromagnetic δ-Mn (lower in r²SCAN+rVV10 than its usual form) and black P (measured enthalpies usually start from red P or else from white P, which lies higher).", "Another structure of this formula, one from the Materials Project in space group P4/nmm too but 29% larger in volume, lies 26 meV per atom above the crystal.", "The relaxed crystal is itself among the listed phases, one from our own calculations."]}, "run_times": {"relaxation_and_ground_state": ["r²SCAN+rVV10 single point, 12 runs (spin-polarised): from 9 s (6 atoms, 50 k-points) to 18 s (6 atoms, 256 k-points, light settings) on 4 vCPUs (AMD EPYC), summing to 2.6 min.", "r²SCAN+rVV10 single point, 15 runs (12 atoms, spin-polarised): from 6 s (196 k-points, light settings) to 22 s (128 k-points, light settings) on 16 vCPUs (AMD EPYC), summing to 2.5 min.", "r²SCAN+rVV10 relaxation, 7 runs (spin-polarised): from 9 s (6 atoms, 100 k-points, 4 steps) to 45 s (6 atoms, 196 k-points, 16 steps) on 16 vCPUs, summing to 2.8 min.", "r²SCAN+rVV10 relaxation, 2 runs (6 atoms, 64 k-points, spin-polarised, 2 steps): 11 to 13 s each on 4 vCPUs (AMD EPYC).", "r²SCAN+rVV10 single point with band energies, 2 runs (12 atoms, 243 k-points, spin-polarised): 6 s (bands at 13 k-points) and 10 s (bands at 43 k-points) on 16 vCPUs (AMD EPYC).", "Together these used 1.7 vCPU-hours."]}}